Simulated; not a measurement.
{"formula": "GaPO4", "space_group": "P3_121", "property": "point defect", "of": {"defect": "O vacancy", "site": ["O", "6c", 0.0886, 0.6808, 0.2746]}, "method": {"name": "DD-RSH-CAM supercell at one k-point, with the atoms held where r²SCAN left them after a search in PBEsol, and corrected for its size", "program": "VASP 6.6.1, with our DFT code for the band gap and the permittivities, and pydefect 0.10.1 for the correction", "known_error": "Seven anion vacancies' levels were 0.2 eV from measured ones on average."}, "notes": ["Charges from +2 to 0 were calculated, in a supercell of 72 atoms whose images lie 9.8 Å apart. There, at one mean-value k-point, away from Γ, VASP relaxed nine defect structures with PBEsol, and then, with r²SCAN, the best at each charge that the defect held. A relaxation stops, often at its first step in the second functional, once it is predicted to gain under 4 meV more in the first or 8 meV in the second, and that gain is counted. One that runs out of steps may have up to 50 meV left. The size correction (after Kumagai and Oba) uses a static permittivity of 5.5 to 5.6 by axis. Of two sites it is on the one that is lowest at a charge of +2, by 0.74 eV in PBEsol. Its other charges were started only there, and on another site its levels may differ.", "Only the nearest neighbours are listed, so longer bonds may be left out.", "In our tests on nine oxides of Zn, Cd or main-group metals, DD-RSH-CAM's gap was always wider than the measured one, by 0.7 eV on average. So this gap may be too wide, and levels may lie nearer one edge or both than is given.", "The remaining notes are on the crystal's structure and ground state.", "The gap in r²SCAN is typically 20 to 30% too narrow, by our tests."], "caution": "Some of these results are doubtful; see the notes after them.", "values": {"host_band_gap_eV": 9.53, "stable_charges": [2, 0], "further_charges_may_be_stable": true, "transition_levels": [{"charges": "+2/0", "above_valence_band_eV": 4.54, "below_conduction_band_eV": 4.99}]}, "structure": {"cell": {"a": 4.904, "c": 11.082}, "sites": [["Ga", "3a", 0.4561, 0, "1/3"], ["P", "3b", 0.4559, 0, "5/6"], ["O", "6c", 0.0886, 0.6808, 0.2746], ["O", "6c", 0.1343, 0.7259, 0.7951]], "relaxed_in": "r²SCAN", "starting_structure": "a measured one from the Crystallography Open Database"}, "ground_state": {"method": "r²SCAN", "program": "our DFT code", "energy_above_hull_meV_per_atom": 0, "magnetic_order": "none"}, "notes_on_the_results": {"notes": ["VASP then ran DD-RSH-CAM on three of the defect's structures and on the perfect cell, with the atoms held. Those are the states that were stable in r²SCAN or might become so, and the hybrid hasn't tested any other charge. The valence-band top is the perfect cell's highest level, moved by r²SCAN's step from its k-point to the true top, and the gap of 9.5 eV is DD-RSH-CAM's by our DFT code. DD-RSH-CAM's share of exact exchange falls from 100% at short range to 38% at long range, which is the inverse of the crystal's electronic permittivity, and is half way between at 0.3 Å.", "As the Fermi level rises through the gap, the defect's charge goes from +2 to 0. (+2/0) lies 4.54 eV above the valence-band top and 4.99 eV below the conduction-band bottom. It takes more than one electron at once (negative U), and there the charge +1 lies 1.38 eV higher. No negative state was found to be stable in the gap.", "Counting from the valence-band top, the study from r²SCAN's energies, in HSE06's gap of 6.7 eV, has (+2/0) at 2.52 eV. That puts (+2/0) 4.16 eV below HSE06's conduction-band bottom.", "At a charge of +2, one P atom nearby moves 1.4 Å away from the site, and then has 4 O at 1.49 to 1.74 Å. At a charge of 0, its nearest P (at first 1.53 Å away) moves about 0.3 Å inwards, and its nearest Ga (at first 1.82 Å away) moves about 0.3 Å inwards.", "At a charge of +2, DD-RSH-CAM leaves a force of 1.4 eV/Å, net of any in the perfect cell, on an atom, so that state might gain up to some tenths of an eV by relaxing.", "At a charge of 0 at least one starting structure didn't settle, or rearranged the whole cell, and is left out. No run was made at a negative charge, since the search stops where PBEsol shows no level of the defect's own for more electrons, so such a state isn't ruled out."]}, "run_times": {"this_property": ["Our DFT code, r²SCAN DFPT permittivity and Born charges with their ground state (18 atoms, 50 k-points, further k-points of its own for the field's response): 11 s on 16 vCPUs (AMD EPYC).", "Our DFT code, RPA@r²SCAN dielectric matrix at one q-point with its ground state (18 atoms, 4 k-points, 963 empty bands, 150 eV screening cutoff): 18 s on 16 vCPUs (AMD EPYC).", "Our DFT code, DD-RSH-CAM single point (18 atoms, 36 k-points): 37 s on 16 vCPUs (AMD EPYC).", "Our DFT code, DD-RSH-CAM's screened stand-in single point with band energies (18 atoms, 36 k-points, bands at 1 k-point): 51 s on 16 vCPUs (AMD EPYC).", "Our DFT code, r²SCAN single point (18 atoms, 50 k-points): 16 s on 4 vCPUs (Intel Xeon).", "Our DFT code, HSE06 single point with band energies (18 atoms, 36 k-points, bands at 1 k-point): 44 s on 16 vCPUs (AMD EPYC).", "Our DFT code, r²SCAN single point with band energies (18 atoms, 108 k-points, bands at 4 k-points): 16 s on 4 vCPUs (AMD EPYC).", "Our DFT code, r²SCAN DFPT Γ-point phonons, permittivity and Born charges with their ground state (18 atoms, 50 k-points, further k-points of its own for the field's response): 2.3 min on 4 vCPUs (Intel Xeon Platinum 8259CL).", "pydefect, finite-size charge corrections, 9 runs: 2 to 3 s each on 4 vCPUs, summing to 22 s.", "Its runs, timed or not, include those on the perfect crystal, and the semilocal search for the defect's structures."]}}